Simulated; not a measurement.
{"formula": "Zr2ZnB2", "space_group": "Cmmm", "property": "optical response and colour of a metal", "method": {"name": "r²SCAN", "program": "dft", "known_error": "In our tests on 21 metals, its reflectance near 633 nm missed the measured one by 4 percentage points in the median, but by 19 to 28 in copper, TiN and AuAl₂, and in an earlier test by 38 in VN."}, "notes": ["The spectrum is that of independent particles, without local fields or spin–orbit coupling. The free electrons' damping isn't calculated, but taken as 0.1 eV. The transitions between bands are smeared by 0.1 eV, and their lifetimes, which would smooth peaks and dips, are left out.", "A reflectance is a flat surface's at normal incidence, and the colour is that of its mirror reflection in daylight. They and ε are means over polarisations. The film is free-standing and has that mean ε, and the sunlight is AM1.5G. The sphere is far smaller than the wavelength, and a value for a range is a mean over photon energy.", "The lowest plasmon is taken as the first energy at which ε₁ rises through zero with an ε₂ under 2, or under 5 if that zero is sharp. The strongest peak of energy loss can lie far higher. Over 8 eV ε₁ often grazes zero, so the plasmon can be many eV wide, and another zero could have counted. Its energy hasn't been tested against measurement."], "structure": {"cell": {"a": 3.172, "b": 12.335, "c": 3.468}, "sites": [["Zr", "4i", 0, 0.1383, 0], ["Zn", "2c", 0.5, 0, 0.5], ["B", "4j", 0, 0.2823, 0.5]], "relaxed_in": "r²SCAN", "starting_structure": "a calculated one from the Open Quantum Materials Database"}, "values": {"unscreened_plasma_energy_of_free_electrons_eV": 3.7, "least_unscreened_plasma_energy_over_polarisations_eV": 3.31, "polarisation_of_plasmon_and_onset": "along a", "lowest_plasmon_eV": 18.58, "interband_onset_eV": null, "reflectance_percent": {"450 nm": 44, "550 nm": 47, "633 nm": 46, "650 nm": 46}, "permittivity_at_633_nm": {"ε1": 9.1, "ε2": 17}, "interband_ε2": {"0.5 eV": 22, "0.75 eV": 20, "1 eV": 20, "1.25 eV": 21, "1.5 eV": 19, "2 eV": 18, "3 eV": 15, "5 eV": 9.3}, "colour_CIELAB": {"L*": 74, "a*": -1, "b*": 2, "C*": 3}, "sunlight_absorbed_by_an_opaque_piece_percent": 50, "daylight_through_a_10_nm_film_percent": 25, "width_of_hyperbolic_range_eV": 0.0, "absorption_of_a_small_sphere_in_water_um2_per_um3": {"400 to 700 nm": 12, "700 to 1350 nm": 5.5}, "mean_interband_ε2_from_800_to_2500_nm": 21}, "ground_state": {"method": "r²SCAN", "program": "dft", "energy_above_hull_meV_per_atom": 6, "magnetic_order": "none"}, "notes_on_the_results": {"notes": ["The free electrons' plasma energy is 3.70 eV (3.9 along a, 3.3 along b and 3.8 along c). The plasmon is given for light polarised along a, where the crystal conducts best. That polarisation's ε₁ first rises through zero at 0.85 eV, but with an ε₂ of 14 that is too damped to count as a plasmon. The lowest zero that is sharp, or has little loss, is the plasmon at 18.58 eV.", "Up to 8 eV, the mean ε₂ of the transitions between bands has a local peak of 12 at 5.6 eV. For light polarised along a, the ε₂ of the transitions between bands is already over 1 at 0.3 eV, the lowest energy that is looked at, so no onset is given. A clear window, in which it stays under 1 just above the plasmon, is looked for only where the plasmon lies under 5 eV.", "At 633 nm, depending on the polarisation, it reflects 48% along a, 46% along b and 45% along c, a contrast of 4 points by the unrounded values.", "The absorption of a small sphere of it in water has no strong, clear peak between 0.5 and 5 eV, but rises to 45 μm² per μm³ by 5 eV. The sphere's plasmon needs ε₁ near −3.5 and a small ε₂.", "From 3.65 eV to 5.12 eV, ε₁ is negative for one polarisation and positive for another, and that is the widest of several such stretches. But to count as hyperbolic it has to be larger in size than ε₂ in both, and no such range is 0.05 eV wide. Within that stretch it comes nearest at 4.44 eV, where ε is −2.3 + 9.3i along a, 2.5 + 10i along b and 1.2 + 10i along c."]}, "run_times": {"this_property": ["r²SCAN single point with independent-particle optics (5 atoms, 972 k-points, 54 bands, k·p interpolation between the k-points): 35 s on 4 vCPUs (AMD EPYC)."]}}